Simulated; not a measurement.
{"formula": "PdTeO4", "space_group": "C2/c", "property": "relaxed structure and formation energy", "method": {"name": "r²SCAN", "program": "dft", "known_error": "On oxides and halides in our tests, it missed measured formation enthalpies by 0.07 eV per atom and volumes by 1% on average. Its competing phases and elements may have used any of our builds. Put on one zero, their energies agreed within 0.13 meV per atom in nine of ten, but about one magnetic run in fifty ended in another state."}, "notes": ["A learned potential took the relaxation's first steps, and DFT finished it. No distortion of lower symmetry was looked for, except any that an order of spins or orbitals brings, so the crystal may be unstable against one.", "The values with spin–orbit coupling rest on a further run, with no atom moved. All the others leave it out.", "The hull is built from a list of measured and predicted phases of these elements, in the same method. Most of those were relaxed by a learned potential and then loosely by DFT, which in a few left the potential's cell as it was.", "In our tests the cohesive energies of 22 transition metals missed by 0.4 eV per atom on average, and a compound carries its elements' errors in proportion.", "A label such as O1 counts that element's sites, in the structure's order.", "The formation energy is relative to fcc Pd (ferromagnetic in r²SCAN, unlike the real metal; the moments lower that metal by about 10 meV per Pd atom), trigonal Te and O₂ molecules.", "In our tests on compounds of Rh, Ir, Pd, Pt or Au with oxygen or a halogen, the gap in r²SCAN was typically 30 to 50% narrower than HSE06's, which may itself be too wide."], "structure": {"cell": {"a": 8.417, "b": 7.208, "c": 6.479, "beta": 93.08}, "sites": [["Pd", "4c", 0.25, 0.25, 0], ["Te", "4e", 0, 0.5131, 0.25], ["O", "8f", 0.0202, 0.3226, 0.0372], ["O", "8f", 0.2163, 0.4287, 0.7677]], "relaxed_in": "r²SCAN", "before_relaxation": {"source": "a calculated one from the Alexandria database", "space_group": "C2/c", "cell": {"a": 8.654, "b": 7.136, "c": 6.582, "beta": 92.79}, "sites": [["Pd", "4c", 0.25, 0.25, 0], ["Te", "4e", 0, 0.5139, 0.25], ["O", "8f", 0.0228, 0.317, 0.0369], ["O", "8f", 0.2148, 0.4282, 0.7662]]}}, "values": {"formation_energy_eV_per_atom": -0.651, "energy_above_hull_meV_per_atom": 165, "cohesive_energy_eV_per_atom": 3.61, "band_gap_eV": 1.31, "gap_is_direct": false, "least_direct_gap_eV": 1.34, "density_g_per_cm3": 5.04, "volume_Å3_per_atom": 16.36, "magnetic_order": "none", "formation_energy_with_spin_orbit_eV_per_atom": -0.641, "band_gap_with_spin_orbit_eV": 1.26, "least_direct_gap_with_spin_orbit_eV": 1.28, "dimensions_of_bonding": 3, "is_polar": false, "nearest_neighbours_Å": {"Te–O": 1.87, "Pd–O": 1.99}, "neighbours": {"Pd": "4 O (2 at 1.99 and 2 at 2.03 Å) [PdO₄ square, angles 80 to 100°]", "Te": "6 O (2 at 1.87, 2 at 1.96 and 2 at 2.20 Å)", "O1": "2 Te at 1.96 and 2.20 Å and 1 Pd at 2.03 Å", "O2": "1 Te at 1.87 Å and 1 Pd at 1.99 Å (Te–O–Pd 107°)"}, "lowest_mixture_of_other_formulas": [{"formula": "TeO3", "space_group": "R-3c", "share_of_atoms": 0.667, "formation_energy_eV_per_atom": -0.932, "structure_is_from": "the Materials Project"}, {"formula": "PdO", "space_group": "P4_2/mmc", "share_of_atoms": 0.333, "formation_energy_eV_per_atom": -0.586, "structure_is_from": "the Materials Project"}], "energy_above_that_mixture_meV_per_atom": 165}, "notes_on_the_results": {"notes": ["Through its 4 O, Pd shares edges with 2 Te, and corners with 2 Te. Through its 6 O, Te shares edges with 2 Pd and 2 Te, and corners with 2 Pd.", "Another structure of this formula, one built by analogy with a form of NiTeO₄, in space group P2_1/c, lies 97 meV per atom below the crystal. That structure has a formation energy of −0.748 eV per atom and 12.1 Å³ per atom, and is listed with 12 atoms in its primitive cell. On its own mesh of k-points, that structure's gap is 0.3 eV in r²SCAN (a full calculation may find another magnetic order, and a gap that differs by about 1 eV).", "The relaxed crystal is itself among the listed phases, one built by analogy with a form of PdSeO₄.", "No moments survive from a start with parallel spins.", "The band gap is indirect, from the zone-boundary point k = (1, 0, 0) to Γ. The least direct gap lies at Γ. Here k is in the reciprocal axes of the conventional cell."]}, "run_times": {"relaxation_and_ground_state": ["The learned potential PET-MAD, first guess at the structure, which DFT may not use (12 atoms): 17 s on 4 vCPUs (AMD EPYC).", "r²SCAN single point, 3 runs (12 atoms): from 9 s (32 k-points) to 21 s (196 k-points) on 4 vCPUs (Intel Xeon), summing to 49 s.", "r²SCAN relaxation (12 atoms, 48 k-points, 7 steps): 17 s on 4 vCPUs (Intel Xeon).", "r²SCAN single point with band energies (12 atoms, 48 k-points, bands at 90 k-points): 5 s on 16 vCPUs (AMD EPYC).", "r²SCAN single point with band energies (12 atoms, 48 k-points, bands at 22 k-points): 9 s on 4 vCPUs (Intel Xeon).", "r²SCAN+SOC single point with band energies (12 atoms, 32 k-points, bands at 12 k-points): 8 s on 16 vCPUs (Intel Xeon).", "Together these used 9.6 vCPU-minutes."]}}